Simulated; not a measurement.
{"material": "amorphous Sn₅₀Ga₂₁Al₁₅Zn₁₄ oxide", "family": "amorphous oxide semiconductors", "design": {"base": "Sn", "second": "Zn", "second_percent": 14, "third": "Al", "third_percent": 15, "fourth": "Ga", "fourth_percent": 21}, "nominal_atomic_percent": {"Al": 5.6, "Ga": 7.84, "O": 62.69, "Sn": 18.66, "Zn": 5.22}, "method": "The learned potential PET-MAD-S 1.6 cooled 6 melts of about 101 atoms (starting temperature 3200 to 3700 K) at 70 to 82 K/ps, with its pressure corrected to DFT's, to 45% of their starting temperature, and then to 300 K in a few ps. r²SCAN+rVV10 then relaxed each glass's atoms and volume at 0 K. Springs kept the hot anions from pairing. So fast a quench leaves more disorder than a real glass has, and the composition may really crystallise or unmix. VASP then calculated the cells in r²SCAN+rVV10 at one k-point, without spin. A cell counts as relaxed if no force is over 0.15 eV/Å. A learned potential proposes how the ions follow a strain or a field, and directions in which it slides are pinned. That can leave one cell's modulus a fifth too high. The moduli are Voigt's averages, an upper bound. Neighbours are counted within 1.32 times the cation's usual distance to its three nearest anions, and their means are over the cations. The mean bond length averages each kind of bond's median. The formation energy is from the elements' crystals and molecules, whose runs had their own cutoff and k-meshes, with no correction. The electrons' responses are plain r²SCAN's. ε∞ is from our DFT code, by perturbation theory on a 3×3×3 mesh, with the cells as VASP had relaxed them. The ions' part of κ is VASP's, with Born charges from a finite field at one k-point. The spectrum is VASP's, of independent electrons on a 3×3×3 mesh, with the empty bands raised by HSE06's shift. Tauc's line is fitted where α is 30,000 to 200,000 per cm, and no gap is given where it ends well below the cells' lowest transitions. The index is at 633 nm, from our DFT code's ε∞, with that spectrum's dispersion.", "check_against_measurements": {"summary": "Against measurements on dense films and bulk glasses of oxides and oxynitrides, this method's mean error, and its root-mean-square error in a change, were: density 1% low and 5% (45 cases); Young's modulus 18% low and 21% (29 cases); index 1% high and 3% (34 cases); dielectric constant κ 3% low and 37% (76 cases); Tauc gap 13% low and 23% (31 cases, and 1 with no value). Over amorphous materials of all sorts, they were 1% high and 2% for 50 bond lengths, and 1% high and 13% for 53 coordination numbers. No formation energy or thermal conductivity was compared. Those cases had ε∞ from VASP's finite field at one k-point, so the index and κ with our DFT code's ε∞ haven't been compared with measurements.", "properties": {"density": {"bar": "met", "least_change_taken_as_resolved": "12%"}, "Young's modulus": {"bar": "missed, with an error in a change of 21% (23% among films), against a bar of 11% and 64% for predicting no change", "least_change_taken_as_resolved": "26%"}, "refractive index": {"bar": "missed, with an error in a change of 4.1% among films, against a bar of 3.5% and 19% for predicting no change", "least_change_taken_as_resolved": "7%"}, "dielectric constant κ": {"bar": "missed, with an error in a change of 37% (45% among films), against a bar of 15% and 90% for predicting no change", "least_change_taken_as_resolved": "57%"}, "mean bond length": {"bar": "missed, with an error in a change of 2.7% among films, against a bar of 2% and 22% for predicting no change", "least_change_taken_as_resolved": "4%"}, "mean coordination number": {"bar": "missed, with an error in a change of 13% (15% among films), against a bar of 10% and 69% for predicting no change", "least_change_taken_as_resolved": "17%"}}}, "density_g_per_cm3": {"mean": 5.838, "standard_error": 0.058, "cells": 6}, "youngs_modulus_gpa": {"mean": 135.18, "standard_error": 5.424, "cells": 5}, "refractive_index": {"mean": 2.039, "standard_error": 0.01, "cells": 4}, "static_dielectric_constant": {"mean": 14.155, "standard_error": 0.601, "cells": 4}, "mean_coordination": {"mean": 5.239, "standard_error": 0.052, "cells": 6}, "mean_bond_length_angstrom": {"mean": 1.993, "standard_error": 0.003, "cells": 6}, "formation_energy_ev_per_atom": {"mean": -1.98, "standard_error": 0.007, "cells": 6}, "reuss_lower_bound_on_youngs_modulus_gpa": 126.58, "neighbours": {"Al": {"O": {"number": 4.735, "median_distance_angstrom": 1.834}}, "Ga": {"O": {"number": 4.667, "median_distance_angstrom": 1.895}}, "O": {"Al": {"number": 0.424, "median_distance_angstrom": 1.834}, "Ga": {"number": 0.589, "median_distance_angstrom": 1.895}, "Sn": {"number": 1.724, "median_distance_angstrom": 2.062}, "Zn": {"number": 0.379, "median_distance_angstrom": 2.005}}, "Sn": {"O": {"number": 5.796, "median_distance_angstrom": 2.062}}, "Zn": {"O": {"number": 4.645, "median_distance_angstrom": 2.005}}}, "notes_on_the_results": {"remarks": ["Cell 5 gave no elastic constants. They came out unstable, which this method's noise can cause.", "HSE06's highest filled and lowest empty levels at Γ, which may be a defect's, lie 2.64, 2.57, 2.81, 2.31 eV apart in the cells. It puts the six levels on each side of the gap 1.17 eV further apart, on average, than r²SCAN does.", "No Tauc gap is given, since the fitted line ends below the cells' lowest transitions.", "The cells' own indices are 2.012, 2.045, 2.038, 2.062, and those cells' mean density is 5.906 g/cm³."]}, "run_times": ["r²SCAN response to a field in our DFT code, 4 runs (99 to 102 atoms): 24 to 31 s each on one H100."]}